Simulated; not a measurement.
{"formula": "Ag2Ga5Al4", "space_group": "C2/m", "property": "electric field gradients and quadrupole couplings", "method": {"name": "r²SCAN", "program": "dft", "known_error": "In our tests on 74 crystals, 83 quadrupole couplings of various elements lay typically 10% from the measured ones, and within 25% four times in five, though small ones can be far off."}, "notes": ["The gradients are for atoms at rest. Vzz is the tensor's principal value of largest size. A coupling is the size of eQVzz/h, for the isotope's tabulated quadrupole moment Q (Stone, IAEA, INDC(NDS)-0833, 2021). A site's number counts its element's sites in the structure's order."], "caution": "Some of these results are doubtful; see the notes after them.", "values": {"sites": {"Ag": {"Vzz_1e21_V_per_m2": -3.84, "asymmetry": 0.66}, "Ga1": {"Vzz_1e21_V_per_m2": 6.41, "asymmetry": 0.87, "isotope": "69Ga", "quadrupole_coupling_size_MHz": 26.5, "highest_NQR_line_MHz": 14.8}, "Ga2": {"Vzz_1e21_V_per_m2": -3.85, "asymmetry": 0.83, "isotope": "69Ga", "quadrupole_coupling_size_MHz": 15.9, "highest_NQR_line_MHz": 8.84}, "Ga3": {"Vzz_1e21_V_per_m2": -2.06, "asymmetry": 0.53, "isotope": "69Ga", "quadrupole_coupling_size_MHz": 8.52, "highest_NQR_line_MHz": 4.45}, "Al1": {"Vzz_1e21_V_per_m2": 1.18, "asymmetry": 0.69, "Vzz_axis": "at 85° to its shortest bond (to Ag)", "isotope": "27Al", "quadrupole_coupling_size_MHz": 4.2, "highest_NQR_line_MHz": 1.17}, "Al2": {"Vzz_1e21_V_per_m2": -0.95, "asymmetry": 0.28, "Vzz_axis": "towards a neighbouring Ag", "isotope": "27Al", "quadrupole_coupling_size_MHz": 3.36, "highest_NQR_line_MHz": 0.993}}}, "structure": {"cell": {"a": 17.342, "b": 2.905, "c": 7.684, "beta": 94.85}, "sites": [["Ag", "4i", 0.4386, 0, 0.3721], ["Ga", "2a", 0, 0, 0], ["Ga", "4i", 0.2139, 0, 0.2111], ["Ga", "4i", 0.3503, 0, 0.072], ["Al", "4i", 0.1845, 0, 0.5508], ["Al", "4i", 0.4161, 0, 0.7257]], "relaxed_in": "r²SCAN", "starting_structure": "a calculated one from the Alexandria database"}, "ground_state": {"method": "r²SCAN", "program": "dft", "energy_above_hull_meV_per_atom": 130, "magnetic_order": "none"}, "notes_on_the_results": {"notes": ["By Löwdin's projections, Al1's p orbital along the axis of Vzz holds 0.59 electrons, and the two across it 0.72 each on average; Al2's p orbital along the axis of Vzz holds 0.75 electrons, and the two across it 0.64 each on average. These counts move charge from anions to cations, so they compare only between sites with like neighbours, and to about 0.03 electron. In our tests an imbalance of under 0.2 electron followed the gradient poorly.", "At Ag, Ga1, Ga2 and Ga3, a coarser mesh of k-points may change the gradient by up to a quarter, or by 0.04 × 10²¹ V/m² where it is small.", "Where the asymmetry is near 1, Vzz's sign and axis say little."]}, "run_times": {"this_property": ["r²SCAN single point with electric field gradients, 2 runs (11 atoms): 8 s (576 k-points) and 11 s (1,080 k-points) on 16 vCPUs (AMD EPYC).", "r²SCAN single point (11 atoms, 576 k-points): 11 s on 16 vCPUs (AMD EPYC).", "Together these used 8.0 vCPU-minutes."]}}